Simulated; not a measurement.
{"formula": "PdP4F12", "space_group": "I-43m", "property": "orbital make-up of the electronic states", "method": {"name": "r²SCAN+rVV10, with Löwdin's projections of the states", "program": "our DFT code", "known_error": "In our tests on 61 crystals, our DFT code and VASP agreed within 0.05 eV on a centre and 1 point on a share nine times in ten, but another choice of orbitals often changes a share by 10 to 60% of itself, and typically moves a centre by 0.1 eV, or by 0.3 for an early metal's d and 0.7 for a metal's p."}, "notes": ["Our DFT code projects the states on free atoms' orbitals, made orthogonal by Löwdin's method, and our own script averages over energy, so counts and shares are approximate.", "A shell's centre is the mean energy of the middle 80% of its filled states, over all its element's atoms, and its marks are the means around their 10% and 90% points. Its count includes its share of the bonds, so a formally empty shell has one too.", "What a shell has below the lowest energy that is counted, as in the 2s bands of N, O and F, is left out, so its count can be short.", "Energies are from the valence-band top, and states are counted down to −12 eV. A shell may have gaps between its marks, so its centre is a mean and needn't be a level. Weight in a distant band can pull a mark far out, and the centre too.", "The shares of the highest filled and the lowest empty state are means over any states that are degenerate with them. Those within 0.3 eV can differ, since a flatter band nearby can outweigh that state.", "The rest of the states lies in shells that aren't named, such as most elements' outer s, or in no orbital, as between the atoms. Most metals' empty p shells aren't projected on, so their neighbours' counts and shares take in part of that weight.", "The remaining notes are on the crystal's structure and ground state.", "In a crystal of molecules, the gap in r²SCAN+rVV10 was typically 35 to 45% narrower than by G₀W₀ in our tests."], "values": {"filled_shells": {"Pd 4d": {"electrons_per_atom": 9.3, "centre_eV": -2.51, "lower_mark_eV": -4.6, "upper_mark_eV": -0.1}, "P 3p": {"electrons_per_atom": 1.6, "centre_eV": -5.71, "lower_mark_eV": -8.1, "upper_mark_eV": -0.2}, "F 2p": {"electrons_per_atom": 5.5, "centre_eV": -5.99, "lower_mark_eV": -8.9, "upper_mark_eV": -4.2}}, "shares_within_0.3_eV_of_the_valence_band_top_percent": {"Pd 4d": 36, "P 3p": 22, "F 2p": 15, "the rest": 26}, "shares_within_0.3_eV_of_the_conduction_band_bottom_percent": {"P 3p": 52, "F 2p": 13, "Pd 4d": 6, "the rest": 29}, "shares_of_the_highest_filled_state_percent": {"Pd 4d": 35, "P 3p": 22, "F 2p": 17, "the rest": 26}, "shares_of_the_lowest_empty_state_percent": {"P 3p": 53, "F 2p": 13, "Pd 4d": 6, "the rest": 29}}, "structure": {"cell": {"a": 8.06}, "sites": [["Pd", "2a", 0, 0, 0], ["P", "8c", 0.1615, 0.1615, 0.1615], ["F", "24g", 0.1478, 0.1478, 0.3544]], "relaxed_in": "r²SCAN+rVV10", "starting_structure": "a calculated one, made by putting other elements into a structure from the Materials Project or the Crystallography Open Database and relaxing it with the learned potential PET-OMat"}, "ground_state": {"method": "r²SCAN+rVV10", "program": "our DFT code", "energy_above_hull_meV_per_atom": 13, "magnetic_order": "none"}, "run_times": {"this_property": ["Our DFT code, r²SCAN+rVV10 single point with density of states (17 atoms, 5×5×5 k-mesh, 10×10×10 k-mesh for the density of states): 26 s on 16 vCPUs (Intel Xeon)."]}}